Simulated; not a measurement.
{"formula": "CsRbNiCl4", "space_group": "P2_1/m", "property": "magnetic ground state among collinear orders", "method": {"name": "r²SCAN+U+rVV10 (U = 2.4 eV on Ni)", "program": "dft", "known_error": "On oxides and halides with a U in our tests, it told rightly whether a magnet has a net moment or is an antiferromagnet in 158 of 184, missed measured ordered moments by 0.3 μB on average, and gave an order to 10 of 11 that really have none. Its competing phases and elements may have used any of our builds. Put on one zero, their energies agreed within 0.13 meV per atom in nine of ten, but about one magnetic run in fifty ended in another state."}, "notes": ["The moments are spins alone, and a site's is that within a sphere whose radius is about 0.4 of its atom's shortest bond.", "A label such as Cl1 counts that element's sites, in the structure's order.", "In our tests on five chlorides and bromides, the gap in r²SCAN with a U was up to 1.5 eV too narrow."], "caution": "Some of these results are doubtful; see the notes after them.", "values": {"magnetic_order": "antiferromagnetic", "kind_of_order_is_decided_in_this_method": true, "net_moment_μB_per_formula_unit": 0.0, "site_moments_μB": {"Ni": [1.66, -1.66], "Cl1": [0.03, -0.03], "Cl2": [0.04, -0.04], "Cl3": [0.05, -0.05]}, "list_of_orders": [{"order": "the ground state's order (spins opposed in half of the Ni–Ni pairs at 5.77 Å, half at 6.39 Å and none at 6.48 Å)", "energy_meV_per_magnetic_atom": -1.8}, {"order": "spins opposed in half of the Ni–Ni pairs at 5.77 Å, half at 6.39 Å and all at 6.48 Å", "energy_meV_per_magnetic_atom": -1.8}, {"order": "spins opposed in none of the Ni–Ni pairs at 5.77 Å, all at 6.39 Å and none at 6.48 Å", "energy_meV_per_magnetic_atom": -0.1}, {"order": "spins opposed in all of the Ni–Ni pairs at 5.77 Å, all at 6.39 Å and all at 6.48 Å", "energy_meV_per_magnetic_atom": -0.1}, {"order": "parallel spins", "energy_meV_per_magnetic_atom": 0}]}, "structure": {"cell": {"a": 6.478, "b": 7.076, "c": 9.545, "beta": 104.98}, "sites": [["Cs", "2e", 0.2343, 0.25, 0.4078], ["Rb", "2e", 0.6629, 0.25, 0.9657], ["Ni", "2e", 0.1018, 0.25, 0.7885], ["Cl", "2e", 0.1871, 0.25, 0.0357], ["Cl", "2e", 0.7695, 0.25, 0.6411], ["Cl", "4f", 0.2781, -0.002, 0.7338]], "relaxed_in": "r²SCAN+U+rVV10 (U = 2.4 eV on Ni)", "starting_structure": "a calculated one from the Alexandria database"}, "ground_state": {"method": "r²SCAN+U+rVV10", "program": "dft", "energy_above_hull_meV_per_atom": 67}, "notes_on_the_results": {"notes": ["By their coarse meshes of k-points, the list's energies can be several meV off.", "Spins are opposed in half of the Ni–Ni pairs at 5.77 Å and in half at 6.39 Å. The spins form (010) layers 3.5 Å apart, two up and two down.", "This is the lowest state found from 16 collinear starts. The list's distances and energies, per Ni, are from rougher runs with fewer k-points, on the structure relaxed from parallel spins. With the full k-points, and relaxed only where that promised a gain, this state lies 1.8 meV per Ni below parallel spins. Relaxing this order promised next to no gain, so its structure is the one to which the parallel start relaxed. The list leaves out further states, from −0.1 up.", "The electrons with a U may settle in several states, and this is the lowest that a search found in this cell."]}}